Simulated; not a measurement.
{"fragment": "CHOH", "formula": "CH2O", "covered_by": "Cl*, 10 in the cell, or 8.9 a nm²", "face": "Mo(110)", "about": "Part of a network of reactions for the thermal atomic layer deposition of Mo on itself. The slab was cut from the crystal at rev-vdW-DF2's lattice (a = 3.149 Å), and is 6.7 Å thick, with its lowest 50% of atoms held. In rev-vdW-DF2's tests of this slab with Cl, CO and an adatom, a finer k-mesh than the energies' moved an energy of adsorption by up to 0.03 eV (1.5%), a wider cell (where the site was the same) by 0.02 eV (0.8%), and more held layers by 0.02 eV (0.9%), where the percentages are of those energies' mean size. ", "method": "Plane-wave PAW DFT in our DFT code. rev-vdW-DF2 made the structures and vibrations, from starts that learned potentials proposed, and r²SCAN+rVV10, optB88-vdW and RPBE are single points on those structures. optB88-vdW is close kin to rev-vdW-DF2, so their agreement shows little. RPBE has no dispersion, so it binds large fragments too weakly, to the slab and to each other. A star marks what is adsorbed. Energies are electronic, with no zero-point energy unless they say so. PET-MAD ran with D3 dispersion. The slab is Mo64, with its lowest 32 atoms held, in a cell of 1.12 nm² by 22.5 Å, with a dipole correction. Its k-mesh is 2×2 shifted for structures and 3×3 for energies, which are extrapolated from a Gaussian smearing of 0.2 eV. Each energy had a search for lower electronic states. rev-vdW-DF2's also tested for a magnet, and the other methods have spin only where it found one. In a bond or a structure the slab's atoms are marked (s) and the layer's (l), and z is from the slab's highest atom under the layer alone. Atoms count as bonded within 1.22 times the sum of their covalent radii plus 0.1 Å, and hollows of different stacking aren't told apart. Wavenumbers are with the slab held still, so by the reduced mass the stretch of a bond to one of its atoms is too low, by up to about half where that atom is much the lighter. The layer is held still too, so the stretch of a heavy atom's bond to one of its light atoms can be several times too low. The layer's copies are spectators, and whatever the equation names is added to them. Every structure has that same count, which stay whole on the slab but are arranged anew, and its energy is taken against the layer alone, as its own search arranged it, which needn't be the lowest way. What is added can squeeze the spectators into the rest of a small cell, which can cost more than on a wide face at this coverage. Only a metal atom that is added, bare or in a complex, may bond to spectators, and not if one of its ligands is their like. Any other bond to one counts as another species, and so as another step. Whether such a layer would form, or last at a process's temperature, isn't tested here.", "the_layer_alone_in_rev-vdW-DF2": {"copies_by_their_bonds": {"Cl to 3 Mo": 10}}, "known_errors": ["Against 9 binding energies of H, O and small molecules on Ru, Rh and Ir, derived from measurements, the mean absolute error was 0.33 eV (29% of the mean size) in rev-vdW-DF2, 0.49 (43%) in r²SCAN+rVV10, 0.33 (29%) in optB88-vdW and 0.29 (25%) in RPBE. In rev-vdW-DF2, all of them were too strong. RPBE's error is mostly that of NH₃ and two alkanes, which it binds too weakly or not at all. In rev-vdW-DF2, 7 differences between them of over 0.2 eV (0.61 on average) were 25% off, and 100% had the right sign. So rev-vdW-DF2 missed our pass mark (0.2 eV and 25%, with differences under 50% off and 85% right in sign). Trends between faces are barely tested. No measured case had a halogen, a precursor or a large ligand, or was on Mo or a compound.", "That check is of clean faces. Among spectators only two values were checked, water's binding among O on Ru and CO's barrier to burning among O on Rh (with 0.44 of a layer, against the measured 0.5), and the mean absolute error was 0.18 eV (20% of the mean size) in rev-vdW-DF2, 0.33 (37%) in r²SCAN+rVV10, 0.18 (21%) in optB88-vdW and 0.27 (30%) in RPBE. These are too few for a pass.", "A lower arrangement may exist. A fragment that is no step's reactant has seldom had such a start.", "Of 161 random states and tops on covered faces, a search twice as long from another seed found one lower by over 0.1 eV for 29 (18%), by 1.12 eV at most, and only a higher one for 25. It found one for 1 of the 2 that had none.", "In 14 random cases with no spin in the narrower cells, VASP's r²SCAN+rVV10 gave the saddles' heights over their two ends within 0.008 eV of this program's on average (1.0% of their mean size), and 0.04 eV at worst."], "search": "The learned potential PET-MAD relaxed 72 starts, and then 32 changes to the lowest. Some were set aside, as it bonded to a spectator (1 start); a spectator rose out of contact with the slab (1 start). Another learned potential relaxed the lowest again. DFT relaxed 5 of the proposed structures.", "reaction": "CH4(g) + H2O(g) → CHOH* + 2 H2(g)", "its_energy_eV": {"covered": {"rev-vdW-DF2": 2.21, "r²SCAN+rVV10": 2.22, "optB88-vdW": 2.32, "RPBE": 3.34, "range": "1.13 eV, 45% of their mean size (0.11 eV without RPBE)", "signs": "agree"}, "clean": {"rev-vdW-DF2": 0.97, "r²SCAN+rVV10": 1.02, "optB88-vdW": 0.99, "RPBE": 1.75}}, "rise_from_the_clean_face_eV": {"rev-vdW-DF2": 1.25, "r²SCAN+rVV10": 1.19, "optB88-vdW": 1.32, "RPBE": 1.59, "range": "0.40 eV, 30% of their mean size (0.13 eV without RPBE)", "signs": "agree"}, "in_rev-vdW-DF2": {"bonded": "C to 4 Mo; H to 1 Mo", "bonded_on_the_clean_face": "C to 3 Mo; H to 1 Mo; O to 1 Mo", "bonds_to_the_slab_Å": {"C1–Mo(s)": [2.2, 2.23, 2.52, 2.52], "H2–Mo(s)": [1.85]}, "own_bonds_Å": {"C1–H2": 1.2, "C1–O3": 1.39, "O3–H4": 0.98}, "bader_charge_e": -0.64, "bader_charges_e": {"C1": -0.13, "H2": -0.03, "O3": -1.04, "H4": 0.56}, "work_function_eV": {"the_layer_alone": 4.63, "with_it": 4.59}, "wavenumbers_cm-1": "106 204 317 324 338 460 538 1032 1223 1784 1946 3525", "to_the_nearest_spectators_Å": ["H4–Cl(l) 2.28", "C1–Cl(l) 3.25", "C1–Cl(l) 3.25"], "structure_Å": "C1 0.00 0.00 1.25; H2 -0.68 -0.97 1.41; O3 0.16 0.22 2.61; H4 0.72 1.01 2.74; Mo(s) -1.69 1.31 -0.08; Mo(s) -0.86 -1.21 -0.42; Mo(s) 0.89 1.26 -0.32; Mo(s) 1.80 -1.16 -0.08; Cl(l) 1.86 2.62 1.60; Cl(l) -3.20 0.40 1.70; Cl(l) 1.44 -2.88 1.70"}, "doubts": ["Some of these results are doubtful; see the notes after them."], "notes_on_the_results": {"doubts": ["In rev-vdW-DF2 1 of 5 starts of CHOH* on the clean face didn't stay as they were. The lowest of those became COH* + H*, 0.67 eV below the given state, which may be short-lived."]}, "run_times": ["a search for a fragment's layers with the learned potential PET-MAD (80 atoms): 1,005 s on 16 vCPUs (AMD EPYC).", "anneals by molecular dynamics, and relaxations with a learned potential, and not DFT (74 atoms): 76 s on one shared H100.", "relaxations with a learned potential, and not DFT, 2 runs (74 to 78 atoms): 2 s each on one shared H100.", "rev-vdW-DF2 relaxation of a slab in our DFT code, 9 runs (74 to 78 atoms): 46 to 218 s each on 16 vCPUs (AMD EPYC, Intel Xeon).", "rev-vdW-DF2 single point on a slab in our DFT code, with a search for lower electronic states, 3 runs (74 to 78 atoms): 24 to 641 s each on 16 vCPUs (AMD EPYC, Intel Xeon).", "a search for a fragment's poses with the learned potential PET-MAD (68 atoms): 107 s on 16 vCPUs (AMD EPYC).", "a search for a fragment's poses among spectators with the learned potential PET-MAD (78 atoms): 387 s on 16 vCPUs (Intel Xeon).", "r²SCAN+rVV10 single point on a slab in our DFT code, with a search for lower electronic states, 2 runs (74 to 78 atoms): 142 to 201 s each on 16 vCPUs (AMD EPYC).", "optB88-vdW single point on a slab in our DFT code, with a search for lower electronic states, 2 runs (74 to 78 atoms): 40 to 60 s each on 16 vCPUs (AMD EPYC).", "RPBE single point on a slab in our DFT code, with a search for lower electronic states, 2 runs (74 to 78 atoms): 28 to 47 s each on 16 vCPUs (AMD EPYC).", "rev-vdW-DF2 force constants of an adsorbate by finite differences in our DFT code (78 atoms): 679 s on 16 vCPUs (Intel Xeon)."]}